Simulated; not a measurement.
{"formula": "InSe", "space_group": "R3m", "property": "point defect", "of": {"defect": "Se vacancy", "site": ["Se", "3a", 0, 0, 0.4938]}, "method": {"name": "r²SCAN+rVV10 supercell at one k-point, searched from several starting structures in PBEsol, corrected for its size, and set against HSE06's band edges, with the energies of the states that are stable or nearly so from a larger supercell of 128 atoms", "program": "VASP 6.6.1, with our DFT code for the band edges and the permittivity, and pydefect 0.10.1 for the correction", "known_error": "Seven anion vacancies' levels were 0.6 eV from measured ones on average; formation energies were 0.5 eV off for Schottky and Frenkel pairs, nearly all in halides, and a like calculation of neutral oxygen vacancies was 0.8 eV off; those tests had no larger supercell."}, "caution": "Some of these results are doubtful; see the notes after them.", "values": {"host_band_gap_eV": 1.15, "stable_charges": [0, -1], "transition_levels": [{"charges": "0/-1", "above_valence_band_eV": 1.12, "below_conduction_band_eV": 0.03}], "formation_energy_with_fermi_level_at_valence_band_top_eV": {"0": 1.26, "-1": 2.38, "-2": 3.83}, "formation_energy_with_fermi_level_in_mid_gap_eV": 1.26, "growth_for_these_energies": {"favours_the_defect": "most", "chemical_potentials_from_elements_at_0_K_eV": {"Se": -1.31}, "in_equilibrium_with": ["elemental In"]}, "opposite_growth": {"chemical_potentials_from_elements_at_0_K_eV": {"Se": -0.73}, "in_equilibrium_with": ["solid In₂Se₃ from the Materials Project"], "adds_to_formation_energy_eV": 0.58}, "unpaired_electrons": {"0": 0, "-1": 1}}, "structure": {"cell": {"a": 4.019, "c": 25.252}, "sites": [["In", "3a", 0, 0, 0], ["In", "3a", 0, 0, 0.1103], ["Se", "3a", 0, 0, 0.2832], ["Se", "3a", 0, 0, 0.4938]], "relaxed_in": "r²SCAN+rVV10", "starting_structure": "a calculated one from the Materials Project"}, "ground_state": {"method": "r²SCAN+rVV10", "program": "our DFT code", "energy_above_hull_meV_per_atom": 0, "magnetic_order": "none"}, "notes_on_the_results": {"notes": ["Charges from +2 to −4 were calculated, in a supercell of 48 atoms whose images lie 11.9 Å apart. There, at one mean-value k-point, away from Γ, VASP relaxed 35 defect structures with PBEsol, and then, with r²SCAN+rVV10, the best at each charge that the defect held. A relaxation stops, often at its first step in the second functional, once it is predicted to gain under 4 meV more in the first or 8 meV in the second, and that gain is counted. One that runs out of steps may have up to 50 meV left. The size correction (after Kumagai and Oba) uses a static permittivity of 7.6 to 10.7 by axis. Each of two sites of Se had its own search through the charges. The numbers here are for the site Se2, on which the defect costs least in r²SCAN+rVV10, to within 0.1 eV, in mid-gap.", "Aligned by the mean electrostatic potential, HSE06's valence-band top lies 0.18 eV below r²SCAN+rVV10's, and its conduction-band bottom 0.18 eV above r²SCAN+rVV10's, whose gap is 0.79 eV with the supercell's settings. Unless it is said below, a deep level stays put while those edges move, so its depth changes by that edge's shift.", "With r²SCAN+rVV10, VASP also relaxed the states that are stable or nearly so in a larger supercell, of 128 atoms whose images lie 16.1 Å apart, and corrected them likewise. That changed their energies by +0.06 eV at 0, +0.14 eV at −1 and +0.30 eV at −2. The results include those changes, while the structures and any other state's energy are the first cell's. Counting from the valence-band top, the first cell alone gave (0/−1) at 1.04 eV.", "At a charge of 0, its 3 nearest In (at first 2.64 Å away) move about 0.3 Å inwards. At a charge of −1, with one unpaired electron and 46% of the atoms' spin on three In, its 3 nearest In (at first 2.64 Å away) move by 0.3 to 0.6 Å inwards.", "The levels on the other site are only for information, and are from r²SCAN+rVV10's energies in the first supercell, counted from HSE06's valence-band top. On Se1 it costs 0.02 eV more in mid-gap, and has (0/−1) at 1.02 eV.", "With the Fermi level at the valence-band top, the formation energy is 5.73 eV at a charge of −3 and 7.93 eV at −4. By these runs those charges are never stable, and in a larger cell the defect may not keep them.", "At a charge of −2, where it isn't stable, the last carriers may be the band's own, which only so small a cell holds near the defect. The level (0/−1) lies inside r²SCAN's own conduction band, and would leave the gap if it moved with that edge to HSE06's. The level (0/−1) lies so near the conduction-band bottom that the charge −1 may not be stable. An element's sites are numbered in the order in which the structure lists them.", "The remaining notes are on the crystal's structure and ground state.", "At its size, the gap in r²SCAN+rVV10 is typically 20 to 40% too narrow, by our tests, and can be under half the real one."]}, "run_times": {"this_property": ["Our DFT code, r²SCAN single point, 2 runs (4 atoms): 4 s (100 k-points) and 9 s (392 k-points) on 4 vCPUs (AMD EPYC).", "Our DFT code, r²SCAN single point with band energies, 3 runs (4 atoms): from 7 s (196 k-points, bands at 4 k-points) to 11 s (242 k-points, bands at 150 k-points) on 4 vCPUs (AMD EPYC), summing to 26 s.", "Our DFT code, HSE06 single point (4 atoms, 196 k-points): 27 s on 16 vCPUs (AMD EPYC).", "Our DFT code, r²SCAN DFPT Γ-point phonons, permittivity and Born charges with their ground state (4 atoms, 242 k-points, further k-points of its own for the field's response): 24 s on 16 vCPUs (AMD EPYC).", "pydefect, finite-size charge corrections, 37 runs: 1 to 3 s each on 4 vCPUs, summing to 79 s.", "Its runs, timed or not, include those on the perfect crystal, and any on an element, but not those behind its hull of competing phases."]}}